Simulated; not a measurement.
{"formula": "Sc3PdPt2In3", "space_group": "P-62m", "property": "Bader charges", "method": {"name": "r²SCAN, with Bader's analysis of the density", "program": "our DFT code", "known_error": "In our tests on over 100 crystals, our DFT code's and VASP's mean charges of an element differed by 0.01 e in the median, and by about 0.3 e at most, in perchlorates, where our DFT code's match a calculation with all the electrons."}, "notes": ["A Bader charge is not an oxidation state: in a salt it's usually smaller, and in an alloy it also counts how the atoms share the space.", "Our own script averages the atoms' charges, and gives any maximum of the density on a bond between two like atoms of a non-metal or metalloid to those atoms.", "Electrons between the atoms, as in an electride, count as an atom's unless the density has a maximum there.", "The values leave out spin–orbit coupling."], "values": {"mean_charges_e": {"Sc": 1.63, "Pd": -1.16, "Pt": -1.86, "In": 0.0}, "mean_basin_volumes_Å3": {"Sc": 11.3, "Pd": 21.4, "Pt": 27.6, "In": 21.0}}, "structure": {"cell": {"a": 7.616, "c": 3.453}, "sites": [["Sc", "3f", 0.403, 0, 0], ["Pd", "1a", 0, 0, 0], ["Pt", "2d", "1/3", "2/3", 0.5], ["In", "3g", 0.7285, 0, 0.5]], "relaxed_in": "r²SCAN", "starting_structure": "a calculated one from the Open Quantum Materials Database"}, "ground_state": {"method": "r²SCAN", "program": "our DFT code", "energy_above_hull_meV_per_atom": 0, "magnetic_order": "none"}, "run_times": {"this_property": ["Our DFT code, r²SCAN single point with Bader charges (9 atoms, 686 k-points): 39 s on 4 vCPUs (AMD EPYC)."]}}